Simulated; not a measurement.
{"fragment": "cyclo[CH(CH2CH3)CH2CH2CH2CH2]", "formula": "C7H14", "face": "NiSi₂(111)", "about": "Part of a network of reactions for the thermal atomic layer deposition of NiSi2 on itself. The slab was cut from the crystal at rev-vdW-DF2's lattice (a = 5.437 Å), and is 10.9 Å thick, with its lowest 50% of atoms held and Si outermost. In rev-vdW-DF2 it had the lowest surface energy of 18 endings of 9 low-index faces that aren't polar, each in its smallest cell, at chemical potentials midway between those of the film's equilibria with its two neighbouring solids. In rev-vdW-DF2's tests of this slab with Cl, CO and an adatom, a finer k-mesh than the energies' moved an energy of adsorption by up to 0.02 eV (2.5%), a wider cell (where the site was the same) by 0.009 eV (1.1%), and more held layers by 0.01 eV (1.2%), where the percentages are of those energies' mean size.", "method": "Plane-wave PAW DFT. rev-vdW-DF2 made the structures and vibrations, from starts that learned potentials proposed, and r²SCAN+rVV10, optB88-vdW and RPBE are single points on those structures. optB88-vdW is close kin to rev-vdW-DF2, so their agreement shows little, and RPBE has no dispersion, so it binds large fragments too weakly. A star marks what is adsorbed. Each fragment is alone in its cell on a clean face, where a film that grows is crowded and rough. Energies are electronic, with no zero-point energy unless they say so. The slab is Ni36Si72, with its lowest 54 atoms held, in a cell of 1.15 nm² by 30 Å, with a dipole correction. Its k-mesh is 2×2 shifted for structures and 3×3 shifted for energies, which are extrapolated from a Gaussian smearing of 0.2 eV. Each energy had a search for lower electronic states. rev-vdW-DF2's also tested for a magnet, and the other methods have spin only where it found one. Free molecules and solids were relaxed in rev-vdW-DF2 too, in cells and meshes of their own, and each method has one cutoff for them and the slab. Atoms count as bonded within 1.22 times the sum of their covalent radii plus 0.1 Å, and hollows of different stacking aren't told apart. Wavenumbers are with the slab held still, so by the reduced mass the stretch of a bond to one of its atoms is too low, by up to about half where that atom is much the lighter.", "search": "The learned potential PET-MAD relaxed 112 starts, which were made by docking it at random sites. It then tried 96 changes to the lowest. Another learned potential relaxed 144 more starts. DFT relaxed 5 of the proposed structures.", "known_errors": ["Against 9 binding energies of H, O and small molecules on Ru, Rh and Ir, derived from measurements, the mean absolute error was 0.33 eV (29% of the mean size) in rev-vdW-DF2, 0.49 (43%) in r²SCAN+rVV10, 0.33 (29%) in optB88-vdW and 0.29 (25%) in RPBE. In rev-vdW-DF2, all of them were too strong. RPBE's error is mostly that of NH₃ and two alkanes, which it binds too weakly or not at all. In rev-vdW-DF2, 7 differences between them of over 0.2 eV (0.61 on average) were 25% off, and 100% had the right sign. So rev-vdW-DF2 missed our pass mark (0.2 eV and 25%, with differences under 50% off and 85% right in sign). Trends between faces are barely tested. No measured case had a halogen, a precursor or a large ligand, or was on Mo or a compound.", "A random 75 early fragments were searched again, about three times as hard and from another seed. In rev-vdW-DF2 that found a state over 0.1 eV lower (3% of a mean formation energy) in 6 of them, by at most 0.8 eV. The larger ones among them had had about 50 to 65 starts on PET-MAD, where later ones have 112."], "adsorption_energy_eV": {"reaction": "cyclo[CH(CH2CH3)CH2CH2CH2CH2](g) → cyclo[CH(CH2CH3)CH2CH2CH2CH2]*", "rev-vdW-DF2": -0.54, "r²SCAN+rVV10": -0.54, "optB88-vdW": -0.67, "RPBE": 0.28, "range": "0.95 eV, 187% of their mean size (0.13 eV without RPBE)", "signs": "differ, but only by RPBE's"}, "formation_energy_eV": {"reaction": "7 CH4(g) → cyclo[CH(CH2CH3)CH2CH2CH2CH2]* + 7 H2(g)", "rev-vdW-DF2": 4.1, "r²SCAN+rVV10": 4.73, "optB88-vdW": 3.98, "RPBE": 5.94, "range": "1.96 eV, 42% of their mean size (0.75 eV without RPBE)", "signs": "agree"}, "desorption": {"about": "Whole, by detailed balance with an ideal gas, assuming that every collision sticks with no barrier, on 15 sites a nm². It may react sooner. The adsorbate's atoms vibrate harmonically on a rigid slab, with imaginary modes and those under 50 cm⁻¹ raised to that, which understates the entropy of what is loosely bound.", "°C": [200, 300, 400], "rev-vdW-DF2_zero_point_change_on_adsorbing_eV": -0.0, "free_energy_of_adsorption_at_10_Pa_eV": {"rev-vdW-DF2": [0.72, 0.97, 1.22], "r²SCAN+rVV10": [0.71, 0.96, 1.21], "optB88-vdW": [0.58, 0.83, 1.08]}, "log10_rate_constant_per_s": {"rev-vdW-DF2": [11.5, 12.4, 12.9], "r²SCAN+rVV10": [11.5, 12.3, 12.9], "optB88-vdW": [10.1, 11.2, 11.9], "range": [1.4, 1.2, 1.0]}, "unbound_at_this_structure_or_too_weakly_bound_for_a_rate_in": ["RPBE"]}, "in_rev-vdW-DF2": {"bonded": "no bond to the slab", "bonds_to_the_slab_Å": "none, and the nearest contact is 2.90 Å", "own_bonds_Å": {"C1–C5": 1.53, "C5–C8": 1.53, "C8–C10": 1.54, "C10–C13": 1.54, "C13–C16": 1.55, "C8–C19": 1.54, "C16–C19": 1.55}, "bader_charge_e": -0.06, "bader_charges_e": {"C1": 0.02, "C5": 0.05, "C8": 0.05, "C10": 0.03, "C13": 0.03, "C16": 0.03, "C19": 0.03}, "work_function_eV": {"clean": 4.74, "with_it": 4.59}, "largest_move_of_a_slab_atom_Å": 0.02, "wavenumbers_cm-1": "25 35 40 56 67 79 100 125 160 212 241 383 414 528 607 726 752 793 845 877 911 928 940 950 1000 1026 1030 1083 1119 1158 1169 1184 1215 1238 1252 1265 1274 1283 1295 1320 1332 1357 1421 1426 1432 1434 1440 1447 1454 2827 2896 2900 2914 2919 2920 2922 2929 2956 2974 2979 2984 2992 3005", "structure_Å": "C1 0.00 0.00 3.58; H2 0.78 -0.40 4.25; H3 -0.15 1.06 3.84; H4 0.40 -0.03 2.55; C5 -1.30 -0.80 3.69; H6 -2.08 -0.31 3.07; H7 -1.67 -0.76 4.73; C8 -1.18 -2.26 3.26; H9 -0.89 -2.29 2.19; C10 -0.15 -3.10 4.04; H11 -0.29 -2.92 5.12; H12 0.89 -2.85 3.79; C13 -0.52 -4.55 3.68; H14 -0.20 -5.27 4.44; H15 0.00 -4.83 2.74; C16 -2.05 -4.55 3.46; H17 -2.58 -5.11 4.25; H18 -2.31 -5.05 2.51; C19 -2.48 -3.06 3.45; H20 -3.23 -2.84 2.67; H21 -2.93 -2.79 4.41"}, "run_times": ["a search for a fragment's poses with the learned potential PET-MAD (129 atoms): 1,016 s on 16 vCPUs (Intel Xeon).", "relaxations with a learned potential, and not DFT (129 atoms): 12 s on one shared H100.", "rev-vdW-DF2 relaxation of a slab, 6 runs (108 to 129 atoms): 33 to 437 s each on 16 vCPUs (AMD EPYC, Intel Xeon).", "rev-vdW-DF2 single point on a slab, with a search for lower electronic states, 3 runs (108 to 129 atoms): 26 to 356 s each on 16 vCPUs (AMD EPYC).", "r²SCAN+rVV10 single point on a slab, with a search for lower electronic states, 2 runs (108 to 129 atoms): 154 to 208 s each on 16 vCPUs (AMD EPYC).", "optB88-vdW single point on a slab, with a search for lower electronic states, 2 runs (108 to 129 atoms): 47 to 116 s each on 16 vCPUs (AMD EPYC).", "RPBE single point on a slab, with a search for lower electronic states, 2 runs (108 to 129 atoms): 34 to 49 s each on 16 vCPUs (AMD EPYC).", "rev-vdW-DF2 force constants of an adsorbate by finite differences in the DFT code, 4 runs (129 atoms): 496 to 1,655 s each on 16 vCPUs (AMD EPYC, Intel Xeon)."]}